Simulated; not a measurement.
{"formula": "CdGeN2", "space_group": "I-42d", "property": "second-order optical susceptibility", "method": {"name": "r²SCAN perturbation theory to third order, for the electrons at low frequency with the ions held", "program": "The DFT code, with our own scripts for the figures over directions", "known_error": "In our tests on CdTe, ZnGeP₂, GaAs and ZnO, whose gaps in r²SCAN are under 1.5 eV, the largest entries were 1.2, 1.2, 1.35 and 3.2 times those measured with infrared light (ZnO's by Zu et al., arXiv:2304.14532), and a smaller entry was far rougher."}, "notes": ["The response has local fields but no excitons, and keeps r²SCAN's own gap, which is about 1.2 eV on its k-mesh, though a mesh can miss the band edges.", "d is half of χ⁽²⁾, in Voigt's notation with x, y and z along a, b and c. Symmetry, and Kleinman's at low frequency, gives the entries that aren't listed, and all change sign in the inverted crystal.", "A powder's d is Kurtz and Perry's root mean square over orientations, which ignores phase matching. The largest d is a size, without its sign.", "Miller's ratio is the powder's d over the cube of the mean linear susceptibility.", "The remaining notes are on the crystal's structure and ground state.", "The gap in r²SCAN is typically 20 to 30% too narrow, by our tests."], "structure": {"cell": {"a": 4.92, "c": 8.624}, "sites": [["Cd", "4a", 0, 0, 0], ["Ge", "4b", 0, 0, 0.5], ["N", "8d", 0.3186, 0.25, 0.125]], "relaxed_in": "r²SCAN", "starting_structure": "a calculated one from the Materials Project"}, "values": {"powder_d_pm_per_V": 1.72, "largest_d_with_pump_and_harmonic_polarised_alike_pm_per_V": 2.35, "light_polarised_for_that_d": "at θ = 55° from z and φ = 45° from x", "d_pm_per_V": {"d14": 2.04}, "refractive_indices_for_light_polarised": {"across c": 2.514, "along c": 2.493}, "miller_ratio_pm_per_V": 0.012}, "ground_state": {"method": "r²SCAN", "program": "dft", "energy_above_hull_meV_per_atom": 10, "magnetic_order": "none"}, "notes_on_the_results": {"notes": ["The remaining notes are on the crystal's structure and ground state.", "The crystal lies 10 meV per atom above another structure of this formula, one from the Materials Project in space group Pna2_1."]}, "run_times": {"this_property": ["r²SCAN DFPT Raman tensors and χ⁽²⁾ with their ground state (8 atoms, 5×5×5 k-mesh, 11×11×11 k-mesh for the density and further k-points of its own for the field's response): 6.5 min on 16 vCPUs (AMD EPYC)."]}}